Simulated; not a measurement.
{"formula": "Rh4Pt3Cu", "space_group": "C2/m", "property": "Bader charges", "method": {"name": "r²SCAN, with Bader's analysis of the density", "program": "our DFT code", "known_error": "In our tests on over 100 crystals, our DFT code's and VASP's mean charges of an element differed by 0.01 e in the median, and by about 0.3 e at most, in perchlorates, where our DFT code's match a calculation with all the electrons."}, "notes": ["Sites are numbered by element in the order of the structure's list, and are given only where an element's atoms differ by 0.05 e or more.", "A Bader charge is not an oxidation state: in a salt it's usually smaller, and in an alloy it also counts how the atoms share the space.", "Our own script averages the atoms' charges, and gives any maximum of the density on a bond between two like atoms of a non-metal or metalloid to those atoms.", "Electrons between the atoms, as in an electride, count as an atom's unless the density has a maximum there.", "The values leave out spin–orbit coupling."], "values": {"mean_charges_e": {"Rh": 0.1, "Pt": -0.25, "Cu": 0.33}, "charges_of_unlike_sites_e": {"Rh1": 0.13, "Rh2": 0.08, "Pt1": -0.21, "Pt2": -0.27}, "mean_basin_volumes_Å3": {"Rh": 13.8, "Pt": 15.8, "Cu": 10.2}}, "structure": {"cell": {"a": 8.531, "b": 3.851, "c": 7.67, "beta": 116.61}, "sites": [["Rh", "4i", 0.248, 0, 0.8702], ["Rh", "4i", 0.2487, 0, 0.3785], ["Pt", "2a", 0, 0, 0], ["Pt", "4i", 0.4988, 0, 0.2568], ["Cu", "2c", 0, 0, 0.5]], "relaxed_in": "r²SCAN", "starting_structure": "a calculated one from the Alexandria database"}, "ground_state": {"method": "r²SCAN", "program": "our DFT code", "energy_above_hull_meV_per_atom": 56, "magnetic_order": "none"}, "run_times": {"this_property": ["Our DFT code, r²SCAN single point with Bader charges (8 atoms, 810 k-points): 17 s on 16 vCPUs (AMD EPYC)."]}}